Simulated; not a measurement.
{"formula": "CaZr4Ru5", "space_group": "P4/mmm", "property": "optical response and colour of a metal", "method": {"name": "r²SCAN", "program": "dft", "known_error": "In our tests on 21 metals, its reflectance near 633 nm missed the measured one by 4 percentage points in the median, but by 19 to 28 in copper, TiN and AuAl₂, and in an earlier test by 38 in VN."}, "notes": ["The spectrum is that of independent particles, without local fields or spin–orbit coupling. The free electrons' damping isn't calculated, but taken as 0.1 eV. The transitions between bands are smeared by 0.1 eV, and their lifetimes, which would smooth peaks and dips, are left out.", "A reflectance is a flat surface's at normal incidence, and the colour is that of its mirror reflection in daylight. They and ε are means over polarisations. The film is free-standing and has that mean ε, and the sunlight is AM1.5G. The sphere is far smaller than the wavelength, and a value for a range is a mean over photon energy. The dip is the lowest clear local minimum from 390 to 750 nm, and its place is only rough.", "The lowest plasmon is taken as the first energy at which ε₁ rises through zero with an ε₂ under 2, or under 5 if that zero is sharp. The strongest peak of energy loss can lie far higher. Over 8 eV ε₁ often grazes zero, so the plasmon can be many eV wide, and another zero could have counted. Its energy hasn't been tested against measurement."], "values": {"unscreened_plasma_energy_of_free_electrons_eV": 4.71, "least_unscreened_plasma_energy_over_polarisations_eV": 3.56, "polarisation_of_plasmon_and_onset": "across c", "lowest_plasmon_eV": 12.02, "interband_onset_eV": null, "reflectance_percent": {"450 nm": 47, "550 nm": 43, "633 nm": 50, "650 nm": 52}, "permittivity_at_633_nm": {"ε1": 1.0, "ε2": 18}, "dip_in_reflectance": {"wavelength_nm": 550, "reflectance_percent": 43}, "interband_ε2": {"0.5 eV": 45, "0.75 eV": 29, "1 eV": 21, "1.25 eV": 26, "1.5 eV": 27, "2 eV": 17, "3 eV": 20, "5 eV": 12}, "colour_CIELAB": {"L*": 73, "a*": 5, "b*": -3, "C*": 5}, "sunlight_absorbed_by_an_opaque_piece_percent": 45, "daylight_through_a_10_nm_film_percent": 28, "width_of_hyperbolic_range_eV": 0.0, "absorption_of_a_small_sphere_in_water_um2_per_um3": {"400 to 700 nm": 11, "700 to 1350 nm": 5.3}, "mean_interband_ε2_from_800_to_2500_nm": 28}, "structure": {"cell": {"a": 3.272, "c": 16.666}, "sites": [["Ca", "1a", 0, 0, 0], ["Zr", "2g", 0, 0, 0.204], ["Zr", "2g", 0, 0, 0.4016], ["Ru", "1d", 0.5, 0.5, 0.5], ["Ru", "2h", 0.5, 0.5, 0.1206], ["Ru", "2h", 0.5, 0.5, 0.3083]], "relaxed_in": "r²SCAN", "starting_structure": "a calculated one from the Alexandria database"}, "ground_state": {"method": "r²SCAN", "program": "dft", "energy_above_hull_meV_per_atom": 31, "magnetic_order": "none"}, "notes_on_the_results": {"notes": ["The free electrons' plasma energy is 4.71 eV (5.2 across c and 3.6 along c). The plasmon is given for light polarised across c, where the crystal conducts best. That polarisation's ε₁ first rises through zero at 1.08 eV, but with an ε₂ of 21 that is too damped to count as a plasmon. The lowest zero that is sharp, or has little loss, is the plasmon at 12.02 eV.", "Up to 8 eV, the mean ε₂ of the transitions between bands has local peaks of 29 at 1.4 eV and 22 at 3.5 eV. For light polarised across c, the ε₂ of the transitions between bands is already over 1 at 0.3 eV, the lowest energy that is looked at, so no onset is given. A clear window, in which it stays under 1 just above the plasmon, is looked for only where the plasmon lies under 5 eV.", "At 633 nm, by axis, ε is 1.7 + 21i across c and −0.22 + 11i along c. Depending on the polarisation, it reflects 53% across c and 44% along c, a contrast of 9 points.", "Between 0.5 and 5 eV, a small sphere of it in water absorbs with its most prominent peak at 2.05 eV, where its cross-section for each volume is 12 μm² per μm³ and ε is 2.5 + 10i for the polarisation that absorbs most. By 5 eV that cross-section has risen further, to 44. The sphere's plasmon needs ε₁ near −3.5 and a small ε₂.", "From 1.27 eV to 1.96 eV, ε₁ is negative for one polarisation and positive for another, and that is the widest of several such stretches. But to count as hyperbolic it has to be larger in size than ε₂ in both, and no such range is 0.05 eV wide. Within that stretch it comes nearest at 1.46 eV, where ε is 7.2 + 27i across c and −9.0 + 33i along c."]}, "run_times": {"this_property": ["r²SCAN single point with independent-particle optics (10 atoms, 507 k-points, 173 bands, k·p interpolation between the k-points): 2.5 min on 4 vCPUs (AMD EPYC)."]}}